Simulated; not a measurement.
{"material": "Rh₂Sb on Si(110)", "family": "metallic compounds on silicon and germanium", "design": {"semiconductor": "Si", "face": "(110)", "contact": "Rh2Sb"}, "name": "Rh₂Sb on Si(110)", "semiconductor": "Si", "semiconductor_face": "(110)", "contact": "Rh2Sb", "contact_structure": "relaxed from COD 7222905", "contact_space_group": "Pnma", "spin": "none, so any magnetic order is left out", "terminating_element": null, "segregated_element": null, "method": "Periodic cells of alternating semiconductor and contact, each with two interfaces and its own orientation of the contact, which takes the strain. The learned potential PET-MAD chose each cell's endings and arrangement. Our DFT code then relaxed all but the semiconductor's middle in r²SCAN (PAW, 480 eV). A barrier joins r²SCAN's Fermi level to the bulk's HSE06 band edges through the electrostatic potential in that middle, with spin–orbit coupling in the valence edge. It and the interface energy are means of the cell's two interfaces. The interface energy is against the bulk semiconductor and the strained contact, whose strain energy is the learned potential's, at the chemical potentials given, which are in the middle of any range that is left free, and against the pure element for any added atoms. That with no reservoir has each cell at the potentials that favour it least, of those that the two crystals allow. A relaxation has settled once its forces are under 0.12 eV/Å and the next step promises under 0.03 eV, or once they are under 0.35 eV/Å and two steps have gained under 0.03 eV.", "check_against_measurements": {"summary": "This method failed its comparison with measurements on such contacts. Against published barriers of 12 compound contacts on Si and Ge, half of them sputtered nitrides and most with one reading, it was 0.30 eV off (root mean square). The difference between two contacts was 0.36 eV off, which is worse than the 0.26 eV of predicting none, and had the right sign in only 7 of 18 pairs that differ by 0.2 eV or more. Three of the nitrides, including the worst miss, had an amorphous layer at the interface, which the calculation lacks, but it fails without them too. SiGe and interface energies are unchecked. So these values are this method's, and aren't known to be a real contact's.", "properties": {}}, "notes": ["every interface is clean and at 0 K; the search lets the outer 3 to 4 Å of each crystal mix, which for a reactive metal can take up most or all of the contact, as that may be only 11 Å thick", "the search is short and can miss the lowest arrangement, and the barriers have no image lowering or band bending", "the k-mesh is shifted to leave out the zone's centre, so states at a band's very edge aren't sampled; a negative barrier means that the Fermi level lies in the band, and its size is rough", "VASP supplied the band edges' small steps from the k-mesh to the true extrema, and the spin–orbit shift"], "caution": "Some of these results are doubtful; see the notes after them.", "electron_barrier_eV": 0.64, "hole_barrier_eV": 0.48, "hse06_band_gap_eV": 1.12, "interface_energy_J_per_m2": -1.09, "interface_energy_with_no_reservoir_J_per_m2": -0.77, "values_are": "means over the cells", "cells_without_a_result": 0, "barrier_standard_error_eV": 0.1, "barrier_standard_error_is": "from the 0.14 eV by which such a contact's cells usually scatter", "chemical_potentials_against_the_elements_eV": {"Si": 0.0, "Rh": -0.28, "Sb": -0.55}, "cells": [{"contact_face": "(010)", "contact_strains_percent": [-3.5, -6.2], "area_angstrom2": 41.8, "formula": "Rh27Sb9Si51", "electron_barrier_eV": 0.68, "hole_barrier_eV": 0.44, "interface_energy_J_per_m2": -1.33, "depth_of_the_deepest_atom_whose_bonding_differs_from_the_bulks_angstrom": 3.9, "k_mesh": [6, 4, 1], "largest_force_eV_per_angstrom": 0.108, "relaxation_settled": true, "thickest_mixed_layer_angstrom": 4.1, "contact_atoms": 36, "contact_atoms_over_3.6_angstrom_from_the_semiconductors": 14, "structure_from_the_learned_potential": {"lattice_angstrom": [[0.0, 5.44, 0.0], [-7.693, 0.0, 0.0], [-1.4, -0.837, 36.665]], "species": ["Sb", "Rh", "Sb", "Rh", "Sb", "Rh", "Rh", "Si", "Rh", "Si", "Rh", "Si", "Rh", "Si", "Si", "Si", "Rh", "Si", "Rh", "Rh", "Si", "Si", "Si", "Si", "Si", "Si", "Si", "Si", "Si", "Si", "Si", "Si", "Si", "Si", "Si", "Si", "Si", "Si", "Si", "Si", "Si", "Si", "Si", "Si", "Si", "Si", "Si", "Si", "Si", "Si", "Si", "Si", "Si", "Si", "Si", "Si", "Si", "Si", "Rh", "Rh", "Si", "Si", "Rh", "Si", "Rh", "Si", "Rh", "Si", "Rh", "Rh", "Si", "Rh", "Rh", "Sb", "Sb", "Rh", "Rh", "Rh", "Sb", "Rh", "Sb", "Rh", "Sb", "Rh", "Sb", "Rh", "Rh"], "cartesian_positions_angstrom": [[-1.6, 5.484, -16.077], [-1.122, 2.687, -16.089], [-3.633, 3.098, -15.349], [-5.759, 1.563, -15.676], [-7.03, 3.447, -14.425], [-3.474, 0.323, -14.095], [-0.581, 0.947, -13.853], [-5.792, 5.642, -13.808], [-3.306, 3.079, -12.687], [-1.918, 5.004, -12.435], [-6.268, 1.945, -12.301], [-1.001, 2.58, -12.178], [-7.213, 4.628, -11.887], [-3.999, 1.016, -11.84], [-5.138, 3.578, -10.96], [-7.518, 1.122, -10.37], [-3.209, 4.822, -10.331], [-0.897, 4.225, -9.93], [-2.03, 2.078, -10.076], [-5.277, 1.499, -9.792], [-3.448, 0.858, -8.544], [-5.744, 2.687, -7.83], [-7.701, 4.015, -7.726], [-3.803, 4.078, -7.679], [-1.936, 2.642, -7.649], [-5.774, 1.405, -5.81], [-1.914, 1.312, -5.72], [-3.864, 0.027, -5.755], [0.019, -0.013, -5.812], [-3.846, 4.08, -3.846], [0.0, 4.08, -3.846], [-1.923, 2.72, -3.846], [-5.77, 2.72, -3.846], [-1.923, 1.36, -1.923], [-5.77, 1.36, -1.923], [0.0, 0.0, -1.923], [-3.846, 0.0, -1.923], [0.0, 4.08, 0.0], [-3.846, 4.08, 0.0], [-5.77, 2.72, 0.0], [-1.923, 2.72, 0.0], [-5.77, 1.36, 1.923], [-1.923, 1.36, 1.923], [-3.846, 0.0, 1.923], [0.0, 0.0, 1.923], [-3.846, 4.08, 3.846], [0.0, 4.08, 3.846], [-1.923, 2.72, 3.846], [-5.77, 2.72, 3.846], [-1.899, 1.366, 5.76], [-5.795, 1.364, 5.794], [-0.022, -0.038, 5.804], [-3.851, 0.041, 5.736], [-2.023, 2.581, 7.785], [-5.734, 2.728, 7.746], [-3.826, 4.098, 7.639], [-7.618, 4.118, 7.812], [-3.64, 0.845, 8.707], [-8.293, 2.542, 9.711], [-5.493, 1.722, 9.863], [-7.182, 0.174, 9.639], [-1.906, 0.678, 10.229], [-4.594, 4.492, 10.058], [-2.639, 3.405, 10.697], [-8.458, 4.623, 11.576], [-6.456, 3.444, 11.192], [-6.798, 1.295, 12.297], [-4.348, 0.735, 11.866], [-2.041, 1.731, 12.29], [-4.482, 3.041, 12.463], [-2.55, 4.165, 13.151], [-8.451, -0.371, 14.331], [-3.652, 0.595, 14.161], [-5.888, 4.738, 13.968], [-8.044, 2.287, 14.373], [-4.982, 4.571, 16.411], [-7.149, 0.889, 16.602], [-2.105, 1.868, 16.271], [-4.789, 1.981, 16.265], [-7.56, 3.639, 16.609], [-2.328, 4.72, 16.418], [-5.964, 2.4, 18.756], [-6.17, -0.454, 18.841], [-8.837, -0.349, 18.771], [-8.576, 2.25, 18.601], [-3.797, 0.635, 18.437], [-3.379, 3.307, 18.374]]}, "structure_relaxed_in_r2scan": {"lattice_angstrom": [[0.0, 5.44, 0.0], [-7.693, 0.0, 0.0], [-1.455, -0.788, 36.747]], "species": ["Sb", "Rh", "Sb", "Rh", "Sb", "Rh", "Rh", "Si", "Rh", "Si", "Rh", "Si", "Rh", "Si", "Si", "Si", "Rh", "Si", "Rh", "Rh", "Si", "Si", "Si", "Si", "Si", "Si", "Si", "Si", "Si", "Si", "Si", "Si", "Si", "Si", "Si", "Si", "Si", "Si", "Si", "Si", "Si", "Si", "Si", "Si", "Si", "Si", "Si", "Si", "Si", "Si", "Si", "Si", "Si", "Si", "Si", "Si", "Si", "Si", "Rh", "Rh", "Si", "Si", "Rh", "Si", "Rh", "Si", "Rh", "Si", "Rh", "Rh", "Si", "Rh", "Rh", "Sb", "Sb", "Rh", "Rh", "Rh", "Sb", "Rh", "Sb", "Rh", "Sb", "Rh", "Sb", "Rh", "Rh"], "cartesian_positions_angstrom": [[-1.621, 5.399, -16.057], [-1.119, 2.617, -16.108], [-3.653, 2.979, -15.406], [-5.885, 1.587, -15.791], [-7.033, 3.478, -14.469], [-3.504, 0.422, -14.084], [-0.61, 1.012, -13.859], [-5.821, 5.691, -13.91], [-3.308, 3.118, -12.763], [-1.955, 5.066, -12.452], [-6.258, 1.967, -12.334], [-0.997, 2.654, -12.181], [-7.216, 4.646, -11.942], [-3.995, 1.066, -11.837], [-5.134, 3.612, -11.019], [-7.476, 1.135, -10.397], [-3.219, 4.838, -10.356], [-0.912, 4.26, -9.956], [-1.952, 2.048, -10.097], [-5.256, 1.546, -9.818], [-3.438, 0.852, -8.564], [-5.731, 2.72, -7.835], [-7.717, 4.004, -7.747], [-3.784, 4.081, -7.664], [-1.941, 2.619, -7.642], [-5.778, 1.425, -5.822], [-1.904, 1.309, -5.706], [-3.865, 0.037, -5.73], [0.03, -0.022, -5.818], [-3.846, 4.08, -3.846], [0.0, 4.08, -3.846], [-1.923, 2.72, -3.846], [-5.77, 2.72, -3.846], [-1.923, 1.36, -1.923], [-5.77, 1.36, -1.923], [0.0, 0.0, -1.923], [-3.846, 0.0, -1.923], [0.0, 4.08, 0.0], [-3.846, 4.08, 0.0], [-5.77, 2.72, 0.0], [-1.923, 2.72, 0.0], [-5.77, 1.36, 1.923], [-1.923, 1.36, 1.923], [-3.846, 0.0, 1.923], [0.0, 0.0, 1.923], [-3.846, 4.08, 3.846], [0.0, 4.08, 3.846], [-1.923, 2.72, 3.846], [-5.77, 2.72, 3.846], [-1.867, 1.375, 5.754], [-5.8, 1.351, 5.782], [-0.031, -0.066, 5.813], [-3.816, 0.054, 5.734], [-2.029, 2.539, 7.802], [-5.74, 2.786, 7.658], [-3.811, 4.097, 7.644], [-7.619, 4.131, 7.868], [-3.841, 1.048, 8.461], [-8.432, 2.414, 9.786], [-5.562, 1.841, 9.838], [-7.175, 0.236, 9.622], [-2.148, 0.594, 10.401], [-4.241, 4.809, 10.019], [-2.538, 3.431, 10.802], [-8.327, 4.755, 11.606], [-6.326, 3.666, 11.052], [-6.758, 1.506, 12.318], [-4.382, 0.929, 12.005], [-2.034, 1.665, 12.467], [-4.401, 3.274, 12.408], [-2.311, 4.03, 13.195], [-8.415, -0.27, 14.44], [-3.591, 0.256, 14.194], [-5.951, 4.796, 13.93], [-8.005, 2.336, 14.466], [-5.033, 4.526, 16.409], [-7.166, 0.835, 16.699], [-2.17, 1.776, 16.26], [-4.824, 1.941, 16.353], [-7.627, 3.603, 16.673], [-2.368, 4.654, 16.491], [-6.029, 2.34, 18.83], [-6.231, -0.531, 18.898], [-8.915, -0.405, 18.854], [-8.655, 2.178, 18.621], [-3.886, 0.569, 18.515], [-3.419, 3.254, 18.424]]}}, {"contact_face": "(100)", "contact_strains_percent": [4.9, -0.0], "area_angstrom2": 104.6, "formula": "Rh56Sb24Si149", "electron_barrier_eV": 0.6, "hole_barrier_eV": 0.52, "interface_energy_J_per_m2": -0.85, "rough_electron_barriers_at_the_semiconductors_upper_and_lower_faces_from_the_field_in_its_middle_eV": [0.67, 0.54], "k_mesh": [4, 2, 1], "largest_force_eV_per_angstrom": 0.092, "relaxation_settled": true, "thickest_mixed_layer_angstrom": 4.7, "contact_atoms": 80, "contact_atoms_over_3.6_angstrom_from_the_semiconductors": 25, "structure_from_the_learned_potential": {"lattice_angstrom": [[-7.693, 5.44, 0.0], [-3.846, -10.879, 0.0], [1.486, -4.978, 40.461]], "species": ["Rh", "Rh", "Sb", "Sb", "Rh", "Sb", "Rh", "Sb", "Si", "Sb", "Sb", "Rh", "Rh", "Rh", "Rh", "Si", "Rh", "Si", "Si", "Si", "Rh", "Rh", "Si", "Rh", "Si", "Si", "Si", "Si", "Rh", "Rh", "Si", "Rh", "Si", "Rh", "Si", "Rh", "Rh", "Si", "Rh", "Si", "Si", "Si", "Si", "Si", "Si", "Si", "Si", "Si", "Si", "Si", "Si", "Si", "Si", "Si", "Si", "Si", "Si", "Si", "Si", "Si", "Si", "Si", "Si", "Si", "Si", "Si", "Si", "Si", "Si", "Si", "Si", "Si", "Si", "Si", "Si", "Si", "Si", "Si", "Si", "Si", "Si", "Si", "Si", "Si", "Si", "Si", "Si", "Si", "Si", "Si", "Si", "Si", "Si", "Si", "Si", "Si", "Si", "Si", "Si", "Si", "Si", "Si", "Si", "Si", "Si", "Si", "Si", "Si", "Si", "Si", "Si", "Si", "Si", "Si", "Si", "Si", "Si", "Si", "Si", "Si", "Si", "Si", "Si", "Si", "Si", "Si", "Si", "Si", "Si", "Si", "Si", "Si", "Si", "Si", "Si", "Si", "Si", "Si", "Si", "Si", "Si", "Si", "Si", "Si", "Si", "Si", "Si", "Si", "Si", "Si", "Si", "Si", "Si", "Si", "Si", "Si", "Si", "Si", "Si", "Si", "Si", "Rh", "Rh", "Rh", "Si", "Rh", "Rh", "Si", "Rh", "Si", "Rh", "Si", "Si", "Si", "Si", "Si", "Rh", "Rh", "Si", "Si", "Rh", "Si", "Rh", "Rh", "Rh", "Si", "Rh", "Rh", "Sb", "Sb", "Si", "Sb", "Rh", "Rh", "Sb", "Sb", "Sb", "Rh", "Rh", "Rh", "Rh", "Rh", "Sb", "Sb", "Sb", "Sb", "Sb", "Sb", "Rh", "Rh", "Rh", "Rh", "Rh", "Rh", "Rh", "Rh", "Rh", "Rh", "Rh", "Rh", "Sb", "Sb", "Sb", "Sb", "Sb", "Sb", "Rh", "Rh", "Rh"], "cartesian_positions_angstrom": [[-5.988, -0.236, -17.106], [-1.886, -2.793, -16.866], [-7.346, -2.356, -16.477], [-11.014, -4.788, -16.282], [-5.234, -8.539, -16.665], [-3.301, 0.594, -16.336], [-9.98, -2.375, -16.7], [-5.004, 3.517, -16.29], [-7.514, 1.354, -16.208], [-5.793, -5.995, -15.751], [-2.868, -5.399, -15.93], [-4.932, -3.205, -15.528], [-8.405, -4.634, -15.552], [-7.529, 3.716, -15.166], [-5.566, 1.266, -14.789], [-5.159, -1.052, -14.664], [-9.082, 1.448, -14.367], [-2.172, -1.67, -14.784], [-9.641, -2.907, -14.39], [-5.522, -8.752, -14.375], [-9.012, -6.841, -13.69], [-7.159, -2.525, -13.738], [-7.373, -0.098, -13.755], [-3.162, 0.177, -13.671], [-5.369, -4.265, -13.396], [-11.151, -5.666, -13.253], [-7.831, -4.845, -13.209], [-6.921, 2.465, -13.203], [-5.963, -6.649, -13.072], [-3.662, -2.594, -13.019], [-2.636, -4.7, -12.552], [-3.721, -8.703, -12.865], [-3.924, -6.49, -11.797], [-5.044, 1.73, -11.947], [-6.354, -8.905, -11.965], [-8.076, 1.035, -11.738], [-1.216, -0.166, -11.592], [-7.914, -6.997, -11.567], [-9.517, -5.078, -11.547], [-4.096, -0.603, -11.599], [-1.768, -2.406, -11.494], [-7.752, -1.42, -11.577], [-5.67, -2.554, -11.516], [-9.721, -2.65, -11.287], [-3.856, -5.416, -9.681], [-5.788, -4.065, -9.691], [-7.738, -5.438, -9.708], [-1.917, -4.017, -9.663], [-5.668, 1.397, -9.696], [-7.72, 5.44, -9.586], [-1.957, 1.387, -9.633], [-7.588, 0.052, -9.56], [-9.705, -4.055, -9.387], [-3.819, 0.006, -9.378], [-3.851, -6.74, -7.721], [-5.786, -2.762, -7.711], [-7.717, -6.758, -7.737], [-5.77, -8.088, -7.746], [-5.76, 2.736, -7.756], [-7.684, 4.068, -7.703], [-7.672, -1.356, -7.681], [-1.874, -2.753, -7.672], [-9.616, -2.64, -7.579], [-3.827, -1.468, -7.61], [-5.784, -4.085, -5.765], [-5.747, 1.381, -5.803], [-1.905, -4.103, -5.756], [-5.77, -9.495, -5.813], [-9.623, -4.088, -5.735], [-3.837, -0.004, -5.767], [-7.7, -5.442, -5.777], [-0.012, 0.001, -5.782], [-3.852, -5.428, -5.766], [-7.662, 0.01, -5.762], [-3.846, -1.36, -3.846], [-7.693, -6.8, -3.846], [-7.693, 4.08, -3.846], [-3.846, -6.8, -3.846], [-7.693, -1.36, -3.846], [-5.77, -8.159, -3.846], [-5.77, -2.72, -3.846], [-9.616, -2.72, -3.846], [-1.923, -2.72, -3.846], [-5.77, 2.72, -3.846], [-5.77, -9.519, -1.923], [-5.77, -4.08, -1.923], [-9.616, -4.08, -1.923], [-1.923, -4.08, -1.923], [-5.77, 1.36, -1.923], [-3.846, -5.44, -1.923], [-3.846, 0.0, -1.923], [-7.693, 0.0, -1.923], [0.0, 0.0, -1.923], [-7.693, -5.44, -1.923], [-3.846, -6.8, 0.0], [-3.846, -1.36, 0.0], [-7.693, -1.36, 0.0], [-7.693, 4.08, 0.0], [-7.693, -6.8, 0.0], [-1.923, -2.72, 0.0], [-5.77, -8.159, 0.0], [-5.77, 2.72, 0.0], [-9.616, -2.72, 0.0], [-5.77, -2.72, 0.0], [-1.923, -4.08, 1.923], [-5.77, -9.519, 1.923], [-5.77, 1.36, 1.923], [-9.616, -4.08, 1.923], [-5.77, -4.08, 1.923], [0.0, 0.0, 1.923], [-3.846, -5.44, 1.923], [-7.693, -5.44, 1.923], [-7.693, 0.0, 1.923], [-3.846, 0.0, 1.923], [-7.693, 4.08, 3.846], [-3.846, -6.8, 3.846], [-7.693, -6.8, 3.846], [-7.693, -1.36, 3.846], [-3.846, -1.36, 3.846], [-9.616, -2.72, 3.846], [-1.923, -2.72, 3.846], [-5.77, -2.72, 3.846], [-5.77, 2.72, 3.846], [-5.77, -8.159, 3.846], [-9.609, -4.069, 5.794], [-1.925, -4.102, 5.744], [-5.772, -4.09, 5.769], [-5.788, 1.372, 5.782], [-5.772, -9.523, 5.753], [-7.695, -0.023, 5.8], [0.0, -0.0, 5.796], [-3.861, 0.03, 5.713], [-7.695, -5.442, 5.785], [-3.85, -5.462, 5.797], [-5.786, -8.163, 7.658], [-1.951, -2.724, 7.636], [-3.867, -1.362, 7.573], [-7.687, -6.772, 7.739], [-3.864, -6.835, 7.729], [-7.716, 4.059, 7.726], [-9.632, -2.739, 7.755], [-5.765, 2.762, 7.696], [-7.661, -1.373, 7.761], [-5.754, -2.737, 7.696], [-2.0, -4.224, 9.426], [-5.816, -9.563, 9.552], [-3.912, 0.026, 9.426], [-9.649, -4.18, 9.664], [-7.614, 0.148, 9.636], [-7.662, -5.477, 9.735], [-5.723, -4.16, 9.578], [-0.104, -0.116, 9.742], [-3.862, -5.641, 9.767], [-5.656, 1.554, 9.708], [-9.589, -2.412, 11.28], [-3.843, -1.482, 11.172], [-8.695, -7.787, 11.472], [-2.014, -3.182, 11.481], [-5.658, -8.192, 11.45], [-7.515, -1.397, 11.466], [-5.754, -3.087, 11.65], [-3.871, -6.76, 11.906], [-1.458, -0.843, 11.796], [-7.01, -6.148, 11.933], [-6.768, 4.329, 11.881], [-7.559, 0.894, 12.135], [-10.979, -4.206, 12.11], [-3.504, -4.552, 12.669], [-5.534, -1.072, 12.949], [-8.849, -4.983, 12.995], [-7.226, -8.611, 13.285], [-3.392, -0.104, 13.079], [-5.584, 1.338, 13.319], [-8.093, 2.979, 13.308], [-10.303, -2.593, 13.809], [-5.459, -6.383, 13.756], [-7.947, -2.768, 13.408], [-5.41, -3.919, 13.862], [-8.518, -0.394, 13.88], [-5.16, -9.827, 13.509], [-3.158, -5.852, 14.58], [-4.118, -2.056, 14.652], [-1.896, -1.2, 14.605], [-7.639, -5.956, 14.772], [-7.295, 1.466, 14.938], [-3.954, 2.648, 15.604], [-4.443, 0.402, 15.2], [-5.451, -7.595, 15.767], [-6.415, 4.121, 16.108], [-2.127, -3.607, 16.088], [-5.742, -5.246, 16.161], [-7.542, -3.053, 16.025], [-3.602, -9.85, 15.143], [-4.859, -3.073, 16.578], [-2.785, -7.936, 16.757], [-6.406, -0.42, 16.693], [-2.043, 0.672, 16.569], [-7.812, -7.029, 17.495], [-3.688, -5.572, 17.364], [-6.459, 4.147, 18.83], [-2.745, -3.101, 18.604], [-6.73, -4.553, 18.238], [-5.031, 1.916, 18.908], [-9.127, 0.088, 19.146], [-5.412, -6.898, 18.832], [-1.35, -0.948, 19.053], [-5.333, -2.501, 19.131], [-9.182, -4.437, 19.21], [-2.422, 1.596, 19.067], [-6.508, -0.112, 19.268], [-2.801, -7.557, 19.4], [-7.839, -6.972, 20.423], [-8.136, 2.252, 20.497], [-4.297, -4.896, 20.161], [-3.728, -0.774, 20.295], [-7.569, -2.725, 20.493], [-3.845, -10.1, 20.583], [-5.485, 1.573, 21.584], [-9.569, -0.194, 21.776], [-5.129, -7.536, 21.436], [-6.57, 4.034, 21.647], [-2.855, -3.037, 21.365], [-6.411, -4.928, 21.551], [-2.864, 1.324, 21.699], [-6.982, -0.551, 21.853], [-10.394, -2.642, 22.144], [-1.652, -0.876, 22.428], [-5.241, -2.463, 22.373], [-8.905, -4.786, 21.947]]}, "structure_relaxed_in_r2scan": {"lattice_angstrom": [[-7.693, 5.44, 0.0], [-3.846, -10.879, 0.0], [1.556, -5.069, 40.423]], "species": ["Rh", "Rh", "Sb", "Sb", "Rh", "Sb", "Rh", "Sb", "Si", "Sb", "Sb", "Rh", "Rh", "Rh", "Rh", "Si", "Rh", "Si", "Si", "Si", "Rh", "Rh", "Si", "Rh", "Si", "Si", "Si", "Si", "Rh", "Rh", "Si", "Rh", "Si", "Rh", "Si", "Rh", "Rh", "Si", "Rh", "Si", "Si", "Si", "Si", "Si", "Si", "Si", "Si", "Si", "Si", "Si", "Si", "Si", "Si", "Si", "Si", "Si", "Si", "Si", "Si", "Si", "Si", "Si", "Si", "Si", "Si", "Si", "Si", "Si", "Si", "Si", "Si", "Si", "Si", "Si", "Si", "Si", "Si", "Si", "Si", "Si", "Si", "Si", "Si", "Si", "Si", "Si", "Si", "Si", "Si", "Si", "Si", "Si", "Si", "Si", "Si", "Si", "Si", "Si", "Si", "Si", "Si", "Si", "Si", "Si", "Si", "Si", "Si", "Si", "Si", "Si", "Si", "Si", "Si", "Si", "Si", "Si", "Si", "Si", "Si", "Si", "Si", "Si", "Si", "Si", "Si", "Si", "Si", "Si", "Si", "Si", "Si", "Si", "Si", "Si", "Si", "Si", "Si", "Si", "Si", "Si", "Si", "Si", "Si", "Si", "Si", "Si", "Si", "Si", "Si", "Si", "Si", "Si", "Si", "Si", "Si", "Si", "Si", "Si", "Si", "Si", "Si", "Rh", "Rh", "Rh", "Si", "Rh", "Rh", "Si", "Rh", "Si", "Rh", "Si", "Si", "Si", "Si", "Si", "Rh", "Rh", "Si", "Si", "Rh", "Si", "Rh", "Rh", "Rh", "Si", "Rh", "Rh", "Sb", "Sb", "Si", "Sb", "Rh", "Rh", "Sb", "Sb", "Sb", "Rh", "Rh", "Rh", "Rh", "Rh", "Sb", "Sb", "Sb", "Sb", "Sb", "Sb", "Rh", "Rh", "Rh", "Rh", "Rh", "Rh", "Rh", "Rh", "Rh", "Rh", "Rh", "Rh", "Sb", "Sb", "Sb", "Sb", "Sb", "Sb", "Rh", "Rh", "Rh"], "cartesian_positions_angstrom": [[-6.0, -0.154, -17.056], [-1.912, -2.814, -16.862], [-7.332, -2.282, -16.403], [-11.021, -4.806, -16.165], [-5.202, -8.512, -16.59], [-3.318, 0.699, -16.265], [-9.91, -2.434, -16.731], [-4.968, 3.565, -16.274], [-7.557, 1.367, -16.17], [-5.756, -5.923, -15.769], [-2.838, -5.489, -15.919], [-4.939, -3.084, -15.524], [-8.384, -4.64, -15.534], [-7.559, 3.672, -15.127], [-5.587, 1.35, -14.767], [-5.203, -0.965, -14.601], [-9.156, 1.445, -14.357], [-2.217, -1.652, -14.797], [-9.58, -2.878, -14.392], [-5.6, -8.758, -14.325], [-8.986, -6.803, -13.677], [-7.116, -2.484, -13.668], [-7.399, -0.038, -13.735], [-3.196, 0.159, -13.605], [-5.372, -4.263, -13.427], [-11.135, -5.645, -13.269], [-7.821, -4.826, -13.161], [-6.934, 2.517, -13.146], [-5.98, -6.633, -13.071], [-3.713, -2.59, -13.006], [-2.673, -4.684, -12.534], [-3.703, -8.644, -12.899], [-3.96, -6.479, -11.814], [-5.085, 1.741, -11.938], [-6.381, -8.932, -11.942], [-8.125, 1.099, -11.694], [-1.173, -0.135, -11.606], [-7.892, -7.028, -11.553], [-9.531, -5.102, -11.517], [-4.194, -0.593, -11.564], [-1.81, -2.354, -11.498], [-7.81, -1.365, -11.566], [-5.714, -2.495, -11.48], [-9.703, -2.704, -11.337], [-3.866, -5.436, -9.675], [-5.806, -4.073, -9.702], [-7.738, -5.463, -9.715], [-1.93, -4.028, -9.66], [-5.655, 1.359, -9.682], [-7.721, 5.432, -9.563], [-1.962, 1.354, -9.611], [-7.597, 0.073, -9.532], [-9.706, -4.071, -9.373], [-3.813, -0.031, -9.352], [-3.856, -6.745, -7.708], [-5.786, -2.778, -7.713], [-7.718, -6.764, -7.734], [-5.77, -8.094, -7.744], [-5.756, 2.715, -7.758], [-7.676, 4.05, -7.698], [-7.665, -1.364, -7.678], [-1.87, -2.77, -7.665], [-9.614, -2.632, -7.579], [-3.822, -1.492, -7.586], [-5.787, -4.09, -5.763], [-5.745, 1.376, -5.801], [-1.901, -4.113, -5.753], [-5.769, -9.5, -5.813], [-9.624, -4.092, -5.741], [-3.837, -0.008, -5.761], [-7.7, -5.446, -5.777], [-0.012, -0.005, -5.786], [-3.852, -5.429, -5.761], [-7.657, 0.006, -5.76], [-3.846, -1.36, -3.846], [-7.693, -6.8, -3.846], [-7.693, 4.08, -3.846], [-3.846, -6.8, -3.846], [-7.693, -1.36, -3.846], [-5.77, -8.159, -3.846], [-5.77, -2.72, -3.846], [-9.616, -2.72, -3.846], [-1.923, -2.72, -3.846], [-5.77, 2.72, -3.846], [-5.77, -9.519, -1.923], [-5.77, -4.08, -1.923], [-9.616, -4.08, -1.923], [-1.923, -4.08, -1.923], [-5.77, 1.36, -1.923], [-3.846, -5.44, -1.923], [-3.846, 0.0, -1.923], [-7.693, 0.0, -1.923], [0.0, 0.0, -1.923], [-7.693, -5.44, -1.923], [-3.846, -6.8, 0.0], [-3.846, -1.36, 0.0], [-7.693, -1.36, 0.0], [-7.693, 4.08, 0.0], [-7.693, -6.8, 0.0], [-1.923, -2.72, 0.0], [-5.77, -8.159, 0.0], [-5.77, 2.72, 0.0], [-9.616, -2.72, 0.0], [-5.77, -2.72, 0.0], [-1.923, -4.08, 1.923], [-5.77, -9.519, 1.923], [-5.77, 1.36, 1.923], [-9.616, -4.08, 1.923], [-5.77, -4.08, 1.923], [0.0, 0.0, 1.923], [-3.846, -5.44, 1.923], [-7.693, -5.44, 1.923], [-7.693, 0.0, 1.923], [-3.846, 0.0, 1.923], [-7.693, 4.08, 3.846], [-3.846, -6.8, 3.846], [-7.693, -6.8, 3.846], [-7.693, -1.36, 3.846], [-3.846, -1.36, 3.846], [-9.616, -2.72, 3.846], [-1.923, -2.72, 3.846], [-5.77, -2.72, 3.846], [-5.77, 2.72, 3.846], [-5.77, -8.159, 3.846], [-9.611, -4.057, 5.793], [-1.931, -4.088, 5.747], [-5.783, -4.083, 5.76], [-5.8, 1.379, 5.783], [-5.78, -9.514, 5.749], [-7.705, -0.014, 5.808], [-0.004, 0.014, 5.802], [-3.868, 0.042, 5.704], [-7.703, -5.433, 5.785], [-3.854, -5.442, 5.787], [-5.8, -8.13, 7.636], [-1.964, -2.686, 7.622], [-3.886, -1.341, 7.559], [-7.702, -6.744, 7.749], [-3.871, -6.813, 7.712], [-7.728, 4.096, 7.75], [-9.648, -2.727, 7.76], [-5.781, 2.788, 7.684], [-7.675, -1.352, 7.785], [-5.769, -2.72, 7.676], [-2.063, -4.164, 9.416], [-5.849, -9.504, 9.529], [-3.931, 0.069, 9.402], [-9.69, -4.173, 9.659], [-7.689, 0.209, 9.648], [-7.691, -5.463, 9.76], [-5.746, -4.159, 9.536], [-0.175, -0.102, 9.79], [-3.886, -5.629, 9.747], [-5.685, 1.581, 9.694], [-9.592, -2.422, 11.284], [-3.834, -1.424, 11.146], [-8.774, -7.773, 11.453], [-1.978, -3.162, 11.5], [-5.654, -8.176, 11.454], [-7.494, -1.434, 11.447], [-5.614, -3.012, 11.56], [-3.869, -6.727, 11.881], [-1.479, -0.84, 11.789], [-7.12, -6.159, 11.968], [-6.779, 4.365, 12.05], [-7.626, 0.893, 12.089], [-11.032, -4.176, 12.086], [-3.509, -4.524, 12.658], [-5.596, -1.062, 12.948], [-8.875, -4.92, 13.073], [-7.265, -8.612, 13.282], [-3.415, -0.099, 13.068], [-5.626, 1.349, 13.255], [-8.1, 3.031, 13.401], [-10.377, -2.547, 13.839], [-5.512, -6.315, 13.679], [-8.024, -2.684, 13.427], [-5.46, -3.888, 13.757], [-8.63, -0.347, 13.866], [-5.191, -9.754, 13.553], [-3.244, -5.808, 14.586], [-4.194, -2.021, 14.698], [-1.96, -1.154, 14.641], [-7.66, -5.952, 14.849], [-7.345, 1.357, 14.912], [-3.921, 2.635, 15.624], [-4.51, 0.429, 15.146], [-5.407, -7.722, 15.548], [-6.34, 4.133, 16.19], [-2.026, -3.622, 16.068], [-5.708, -5.468, 16.202], [-7.384, -3.0, 16.019], [-3.524, -9.874, 15.125], [-4.623, -3.417, 16.479], [-2.62, -8.133, 16.81], [-6.463, -0.315, 16.697], [-2.03, 0.656, 16.562], [-7.696, -7.085, 17.559], [-3.602, -5.86, 17.372], [-6.355, 4.001, 18.906], [-2.668, -3.184, 18.575], [-6.693, -4.519, 18.112], [-4.95, 1.776, 18.952], [-9.116, -0.005, 19.182], [-5.346, -7.073, 18.913], [-1.28, -1.054, 19.144], [-5.238, -2.543, 18.965], [-9.08, -4.561, 19.22], [-2.37, 1.413, 19.056], [-6.49, -0.221, 19.27], [-2.707, -7.704, 19.434], [-7.718, -7.308, 20.578], [-8.164, 2.152, 20.494], [-4.248, -4.965, 19.994], [-3.706, -0.818, 20.362], [-7.423, -2.859, 20.506], [-3.766, -10.159, 20.608], [-5.517, 1.45, 21.703], [-9.647, -0.177, 21.808], [-4.96, -7.468, 21.533], [-6.515, 3.935, 21.619], [-2.925, -3.102, 21.361], [-6.281, -5.018, 21.514], [-2.79, 1.322, 21.711], [-7.069, -0.61, 21.834], [-10.266, -2.757, 22.128], [-1.575, -0.958, 22.373], [-5.261, -2.406, 22.473], [-8.763, -4.941, 21.913]]}}], "notes_on_the_results": {"notes": ["in all of its cells the two crystals have mixed, so the interface isn't abrupt: the barrier there is that of the mixed layer found, and not of the contact's own crystal and face, and the interface energy includes the heat of that reaction, as far as this thin cell and short search let it go", "the search could add or remove atoms at the chemical potentials given, as if from a reservoir, and the interface energy includes what that gained; had the two crystals been their only source, with pure elements left over, the same cells would give −0.77 J/m², or less if those elements reacted in turn"]}, "run_times": ["structure search with the learned potential PET-MAD, 2 runs (87 to 229 atoms): 396 to 1,193 s each on 16 vCPUs (AMD EPYC, Intel Xeon).", "r²SCAN relaxation in our DFT code, 2 runs (87 to 229 atoms): 91 to 608 s each on 16 vCPUs (AMD EPYC).", "r²SCAN single point in our DFT code (87 atoms): 290 s on 16 vCPUs (Intel Xeon).", "r²SCAN single point in our DFT code (229 atoms): 93 s on 60 vCPUs (AMD EPYC)."]}